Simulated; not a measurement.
{"formula": "CaS3O10", "space_group": "P2_1/c", "property": "electric field gradients and quadrupole couplings", "method": {"name": "r²SCAN", "program": "dft", "known_error": "In our tests on 74 crystals, 83 quadrupole couplings of various elements lay typically 10% from the measured ones, and within 25% four times in five, though small ones can be far off."}, "notes": ["The gradients are for atoms at rest. Vzz is the tensor's principal value of largest size. A coupling is the size of eQVzz/h, for the isotope's tabulated quadrupole moment Q (Stone, IAEA, INDC(NDS)-0833, 2021). A site's number counts its element's sites in the structure's order.", "The remaining notes are on the crystal's structure and ground state.", "The gap in r²SCAN is typically 20 to 30% too narrow, by our tests."], "values": {"sites": {"Ca": {"Vzz_1e21_V_per_m2": 1.24, "asymmetry": 0.45, "isotope": "43Ca", "quadrupole_coupling_size_MHz": 1.22, "highest_NQR_line_MHz": 0.256}, "S1": {"Vzz_1e21_V_per_m2": 9.29, "asymmetry": 0.16, "isotope": "33S", "quadrupole_coupling_size_MHz": 15.6, "highest_NQR_line_MHz": 7.83}, "S2": {"Vzz_1e21_V_per_m2": 9.52, "asymmetry": 0.02, "isotope": "33S", "quadrupole_coupling_size_MHz": 16.0, "highest_NQR_line_MHz": 7.99}, "S3": {"Vzz_1e21_V_per_m2": -6.79, "asymmetry": 0.4, "isotope": "33S", "quadrupole_coupling_size_MHz": 11.4, "highest_NQR_line_MHz": 5.85}, "O1": {"Vzz_1e21_V_per_m2": 13.2, "asymmetry": 0.28, "Vzz_axis": "towards a neighbouring S", "isotope": "17O", "quadrupole_coupling_size_MHz": 8.14, "highest_NQR_line_MHz": 2.4}, "O2": {"Vzz_1e21_V_per_m2": 13.1, "asymmetry": 0.31, "Vzz_axis": "towards a neighbouring S", "isotope": "17O", "quadrupole_coupling_size_MHz": 8.14, "highest_NQR_line_MHz": 2.4}, "O3": {"Vzz_1e21_V_per_m2": 13.2, "asymmetry": 0.3, "Vzz_axis": "towards a neighbouring S", "isotope": "17O", "quadrupole_coupling_size_MHz": 8.16, "highest_NQR_line_MHz": 2.41}, "O4": {"Vzz_1e21_V_per_m2": 13.1, "asymmetry": 0.35, "Vzz_axis": "towards a neighbouring S", "isotope": "17O", "quadrupole_coupling_size_MHz": 8.08, "highest_NQR_line_MHz": 2.37}, "O5": {"Vzz_1e21_V_per_m2": 16.7, "asymmetry": 0.72, "Vzz_axis": "at 25° to its shortest bond (to S)", "isotope": "17O", "quadrupole_coupling_size_MHz": 10.3, "highest_NQR_line_MHz": 2.85}, "O6": {"Vzz_1e21_V_per_m2": 12.3, "asymmetry": 0.09, "Vzz_axis": "towards a neighbouring S", "isotope": "17O", "quadrupole_coupling_size_MHz": 7.64, "highest_NQR_line_MHz": 2.29}, "O7": {"Vzz_1e21_V_per_m2": 13.2, "asymmetry": 0.34, "Vzz_axis": "towards a neighbouring S", "isotope": "17O", "quadrupole_coupling_size_MHz": 8.16, "highest_NQR_line_MHz": 2.4}, "O8": {"Vzz_1e21_V_per_m2": 17.3, "asymmetry": 0.65, "Vzz_axis": "at 22° to its shortest bond (to S)", "isotope": "17O", "quadrupole_coupling_size_MHz": 10.7, "highest_NQR_line_MHz": 3.0}, "O9": {"Vzz_1e21_V_per_m2": 13.3, "asymmetry": 0.32, "Vzz_axis": "towards a neighbouring S", "isotope": "17O", "quadrupole_coupling_size_MHz": 8.23, "highest_NQR_line_MHz": 2.42}, "O10": {"Vzz_1e21_V_per_m2": 12.9, "asymmetry": 0.14, "Vzz_axis": "towards a neighbouring S", "isotope": "17O", "quadrupole_coupling_size_MHz": 7.98, "highest_NQR_line_MHz": 2.38}}}, "structure": {"cell": {"a": 8.425, "b": 9.075, "c": 12.935, "beta": 128.83}, "sites": [["Ca", "4e", 0.2259, 0.2253, 0.0228], ["S", "4e", 0.0556, 0.0763, 0.2128], ["S", "4e", 0.2961, 0.612, 0.1388], ["S", "4e", 0.3533, 0.6645, 0.502], ["O", "4e", 0.0078, 0.5759, 0.6728], ["O", "4e", 0.0918, 0.6552, 0.0795], ["O", "4e", 0.1182, 0.1609, 0.1497], ["O", "4e", 0.1646, 0.1045, 0.3511], ["O", "4e", 0.1784, 0.6497, 0.3488], ["O", "4e", 0.3196, 0.5644, 0.5716], ["O", "4e", 0.328, 0.0423, 0.6338], ["O", "4e", 0.3299, 0.6721, 0.0273], ["O", "4e", 0.4526, 0.6863, 0.26], ["O", "4e", 0.4608, 0.1578, 0.9793]], "relaxed_in": "r²SCAN", "starting_structure": "a calculated one from the Materials Project"}, "ground_state": {"method": "r²SCAN", "program": "dft", "energy_above_hull_meV_per_atom": 0, "magnetic_order": "none"}, "notes_on_the_results": {"notes": ["By Löwdin's projections, O5's p orbital along the axis of Vzz holds 1.36 electrons, and the two across it 1.77 each on average; O8's p orbital along the axis of Vzz holds 1.36 electrons, and the two across it 1.78 each on average; O9's p orbital along the axis of Vzz holds 1.45 electrons, and the two across it 1.76 each on average. These counts move charge from anions to cations, so they compare only between sites with like neighbours, and to about 0.03 electron. In our tests such counts followed large changes of a gradient, but not always those of about 10%."]}, "run_times": {"this_property": ["r²SCAN single point with electric field gradients (56 atoms, 54 k-points): 23 s on 16 vCPUs (AMD EPYC).", "r²SCAN single point (56 atoms, 54 k-points): 36 s on 16 vCPUs (AMD EPYC).", "Together these used 16 vCPU-minutes."]}}